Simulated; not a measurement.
{"formula": "Y2Sc2Si2C", "space_group": "I4/mmm", "property": "optical response and colour of a metal", "method": {"name": "r²SCAN", "program": "dft", "known_error": "In our tests on 21 metals, its reflectance near 633 nm missed the measured one by 4 percentage points in the median, but by 19 to 28 in copper, TiN and AuAl₂, and in an earlier test by 38 in VN."}, "notes": ["The spectrum is that of independent particles, without local fields or spin–orbit coupling. The free electrons' damping isn't calculated, but taken as 0.1 eV. The transitions between bands are smeared by 0.1 eV, and their lifetimes, which would smooth peaks and dips, are left out.", "A reflectance is a flat surface's at normal incidence, and the colour is that of its mirror reflection in daylight. They and ε are means over polarisations. The film is free-standing and has that mean ε, and the sunlight is AM1.5G. The sphere is far smaller than the wavelength, and a value for a range is a mean over photon energy."], "caution": "Some of these results are doubtful; see the notes after them.", "structure": {"cell": {"a": 4.381, "c": 14.994}, "sites": [["Y", "4e", 0, 0, 0.1658], ["Sc", "4c", 0, 0.5, 0], ["Si", "4e", 0, 0, 0.3677], ["C", "2a", 0, 0, 0]], "relaxed_in": "r²SCAN", "starting_structure": "a calculated one from the Alexandria database"}, "values": {"unscreened_plasma_energy_of_free_electrons_eV": null, "polarisation_of_plasmon_and_onset": "none, as they are those of the mean ε", "lowest_plasmon_eV": null, "interband_onset_eV": null, "reflectance_percent": {"450 nm": 45, "550 nm": 50, "633 nm": 49, "650 nm": 49}, "permittivity_at_633_nm": {"ε1": 8.3, "ε2": 20}, "interband_ε2": {"0.5 eV": 20, "0.75 eV": 19, "1 eV": 17, "1.25 eV": 20, "1.5 eV": 18, "2 eV": 20, "3 eV": 9.4, "5 eV": 7.3}, "colour_CIELAB": {"L*": 75, "a*": -1, "b*": 6, "C*": 6}, "sunlight_absorbed_by_an_opaque_piece_percent": 53, "daylight_through_a_10_nm_film_percent": 26, "width_of_hyperbolic_range_eV": 0.0, "absorption_of_a_small_sphere_in_water_um2_per_um3": {"400 to 700 nm": 16, "700 to 1350 nm": 4.2}, "mean_interband_ε2_from_800_to_2500_nm": 19}, "ground_state": {"method": "r²SCAN", "program": "dft", "energy_above_hull_meV_per_atom": 0, "magnetic_order": "none"}, "notes_on_the_results": {"notes": ["In this method it is a semimetal, whose few free carriers depend on how the Fermi level is smeared. Their plasma energy comes out about 1.2 eV (1.0 across c and 1.5 along c), which is too rough to count as a value, and the plasmon gets none either.", "Up to 8 eV, the mean ε₂ of the transitions between bands has local peaks of 20 at 0.6 eV, 21 at 1.2 eV, 20 at 2.0 eV and 9.0 at 6.4 eV. It is already over 1 at 0.3 eV, the lowest energy that is looked at, so no onset is given.", "At 633 nm, depending on the polarisation, it reflects 46% across c and 54% along c, a contrast of 8 points.", "The absorption of a small sphere of it in water has no strong, clear peak between 0.5 and 5 eV, but rises to 66 μm² per μm³ by 5 eV. The sphere's plasmon needs ε₁ near −3.5 and a small ε₂.", "From 4.61 eV to 5.78 eV, ε₁ is negative for one polarisation and positive for another, and that is the widest of several such stretches. But to count as hyperbolic it has to be larger in size than ε₂ in both, and no such range is 0.05 eV wide. Within that stretch it comes nearest at 5.21 eV, where ε is −0.92 + 6.4i across c and 0.92 + 6.1i along c."]}, "run_times": {"this_property": ["r²SCAN single point with independent-particle optics (7 atoms, 400 k-points, 62 empty bands, k·p interpolation between the k-points): 8.9 min on 4 vCPUs (AMD EPYC)."]}}